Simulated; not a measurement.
{"formula": "KV(SO4)2", "space_group": "C2/m", "property": "band gap", "method": {"name": "HSE06, without phonons or spin–orbit coupling", "program": "dft", "known_error": "In our tests on seven magnetic oxides of Ti or V, HSE06's gap was 0.9 to 2.2 eV wider than the measured one."}, "notes": ["Whether the gap is direct is judged in the zone of the magnetic cell, which is twice as large as the crystal's primitive cell and folds its bands.", "Excitations within a partly filled d shell can absorb light far below this gap.", "The remaining notes are on the crystal's structure and ground state.", "r²SCAN+U can choose the wrong magnetic order, or give one to a crystal that really has none."], "caution": "The crystal's structure or ground state is in some doubt; see the notes after the results.", "structure": {"cell": {"a": 8.212, "b": 5.167, "c": 7.846, "beta": 94.23}, "sites": [["K", "2a", 0, 0, 0], ["V", "2c", 0, 0, 0.5], ["S", "4i", 0.3711, 0, 0.7011], ["O", "4i", 0.2421, 0, 0.5611], ["O", "4i", 0.3128, 0, 0.8705], ["O", "8j", 0.0225, 0.2673, 0.3186]], "relaxed_in": "r²SCAN+U (U = 1 eV on V)", "starting_structure": "a calculated one from the Materials Cloud three-dimensional crystals database, as copied in the data set Massive Atomic Diversity"}, "values": {"band_gap_eV": 3.22, "gap_type": "indirect", "least_direct_gap_eV": 3.25, "sizes_of_the_largest_moments_within_atomic_spheres_μB": {"V": 1.57}}, "ground_state": {"method": "r²SCAN+U", "program": "dft", "energy_above_hull_meV_per_atom": 0, "band_gap_eV": 1.56, "magnetic_order": "antiferromagnetic", "kind_of_order_is_decided_in_this_method": false}, "notes_on_the_results": {"notes": ["The remaining notes are on the crystal's structure and ground state.", "The magnetic order is undecided, since the lowest states are too close to rank with confidence.", "The gap depends on the order: in r²SCAN+U and on the same k-points, another state, with a net moment of 2.0 μB per formula unit, has a gap that is 0.38 eV narrower."]}, "run_times": {"this_property": ["HSE06 single point (24 atoms, 32 k-points, spin-polarised): 74 s on 16 vCPUs (Intel Xeon)."]}}